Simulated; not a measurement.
{"title": "Co-reactant's ligand exchange, on α-cristobalite SiO₂(101) with 4.9 single silanols per nm²: first GaMe₃ binds at O–H and loses Me as CH₄; and in this step N₂H₄ replaces the grafted group's Me with NHNH₂, releasing CH₄", "sort": "co-reactant's ligand exchange", "process": "Steps of this sort occur in a co-reactant's half-cycle of atomic layer deposition. These molecules and this surface are one of many combinations that were calculated for comparison, and need not be a working process.", "equation": "O–GaMe₂* + N₂H₄ → O–GaMe(NHNH₂)* + CH₄", "notation": "A star marks what is bound to the surface. The atoms before a grafted atom count the surface's hydrogens that its ligands have taken, and it may be bonded to more. Me is methyl.", "surface": "α-cristobalite SiO₂(101) with 4.9 single silanols per nm², carrying the product of O–H* + GaMe₃ → O–GaMe₂* + CH₄. Its Ga atom is bonded to one O and one OH of the face's own", "molecules": ["GaMe₃, trimethylgallium (TMGa)", "N₂H₄, hydrazine", "CH₄, methane"], "series": [{"series": "on several surfaces: first GaMe₃ binds at X–H and loses Me as CH₄; and in this step N₂H₄ replaces the grafted group's Me with NHNH₂, releasing CH₄", "what_changes": "the surface", "here": "α-cristobalite SiO₂(101) with 4.9 single silanols per nm²"}, {"series": "on α-cristobalite SiO₂(101) with 4.9 single silanols per nm²: first MMe₃ binds at O–H and loses Me as CH₄; and in this step N₂H₄ replaces the grafted group's Me with NHNH₂, releasing CH₄", "what_changes": "the central atom M", "here": "Ga"}, {"series": "on α-cristobalite SiO₂(101) with 4.9 single silanols per nm²: first GaL₃ binds at O–H and loses L as HL; and in this step N₂H₄ replaces the grafted group's L with NHNH₂, releasing HL", "what_changes": "the ligand L", "here": "Me"}, {"series": "on α-cristobalite SiO₂(101) with 4.9 single silanols per nm²: first GaMe₃ binds at O–H and loses Me as CH₄; and in this step HY replaces the grafted group's Me with Y, releasing CH₄", "what_changes": "the molecule HY", "here": "N₂H₄"}], "method": {"slab": "The slab was cut from the bulk crystal, with two sheets of tetrahedra. Its lowest layers are held at the bulk's places, and their cut bonds are capped with H. Its top was annealed with the learned potential PET-MAD-S 1.6, and r²SCAN+rVV10 then chose among several forms. The cell has r²SCAN+rVV10's own lattice constants. For this record DFT relaxed all but the 40 held atoms of the slab's 120 (GaSi₃₂C₂H₂₁O₆₄), in a periodic cell of 12.86 by 12.86 Å at 99° (1.63 nm²) that is 25 Å high. Any DFT that went into making the slab beforehand, as for its lattice constants, was done in our DFT code, another plane-wave PAW code.", "dft": "Plane-wave PAW DFT in VASP 6.6.1, with a cutoff of 500 eV, the Γ point alone, Gaussian smearing of 0.01 eV and a dipole correction. Each gas is one molecule in a box, at the same cutoff. The PAW datasets are VASP's C_GW_new, Ga_d, H_GW, N_GW_new, O_GW_new and Si, whose projectors are applied in real space on slabs. Structures were converged on r²SCAN+rVV10's own forces, to 0.03 eV/Å unless a doubt says otherwise, by our optimiser, in which a learned potential only chooses the next point. Each energy is then a single point from a fresh start, with its total moment held at a whole number. Where a closed shell on a slab had orbitals that polarise easily, or a narrow gap, a start with opposed moments was tried too, and a triplet if that won, if the gap was narrow or, in r²SCAN+rVV10, if one atom had filled and empty levels close together. A molecule with a small gap was tried at other total moments. Other methods began from r²SCAN+rVV10's moments, and on a slab kept an open shell's total. The lowest state is given, and that search can miss a lower one. The values in HSE06-D3(BJ), rev-vdW-DF2 and RPBE are such single points on r²SCAN+rVV10's structures, and not those methods' own minima or saddles. RPBE has no dispersion term, so can put a state that dispersion binds, as it does a large adsorbed molecule, far too high. Short launches in RPBE start each run, seed its spins, and print the charges of r²SCAN+rVV10's orbitals, which they then hold still. Their energies and forces, of which VASP can warn, aren't used.", "search": "Paths were searched with the potential PET-MAD (PET-MAD-S 1.6, learned from r²SCAN without spin), with D3(BJ) added. From 6 choices of reacting atoms it relaxed 213 poses with the bonds half made, tried to climb from 32 of them to saddles, and drove the bonds from 20 other starts, and found 40 paths, repeats included. The choices were of these sorts: at the grafted Ga, with the molecule's hydrogen going straight to the Me; at the grafted Ga, with the molecule's proton passed on by an OH bonded to one Si; at the grafted Ga, with the molecule's proton passed on by an OH bonded to one Ga and one Si. A second learned potential made 173 further searches for saddles and relaxed 200 poses of the adsorbed gas. 10 of the lowest paths were then tried in DFT. The record gives one that runs downhill from the gas if there is one, and otherwise the lowest, preferring those without side reactions. Each saddle has a negative curvature in DFT, and was followed down on both sides. A lower path, or another reaction altogether, may exist. Any barrier between the gas and the path's start wasn't searched for in DFT.", "clusters": "A value “on a cluster” is the slab's in HSE06-D3(BJ), plus the named method's less HSE06-D3(BJ)'s on C2H19GaN2O3Si2, which is cut from each structure around the reacting atoms, with H on its 7 cut bonds. A gas is its own cluster. Those runs are PySCF's, all-electron and scalar-relativistic (X2C), with density fitting and no counterpoise correction. The functionals are in x2c-TZVPPall with added diffuse functions, and the VV10 and rVV10 terms are evaluated on densities that were converged without them. CCSD(T) is on restricted Hartree–Fock orbitals in x2c-TZVPPall, with a frozen core, and without the empty natural orbitals that MP2 and HSE06 hardly fill. MP2 adds those orbitals and the step to x2c-QZVPPall with diffuse functions, without extrapolating. Whatever the cluster leaves out, such as most of a molecule's binding by dispersion, stays the hybrid's. As a test of the cut, the change from r²SCAN+rVV10 to HSE06-D3(BJ) in the barrier differs by 0.03 eV between cluster and slab, or 2% of that value. In six other cases, ωB97M-V's values on a cluster lay a mean 0.07 eV (6%) from its values on the whole slab in our DFT code, mostly binding more, and 0.19 eV (25%) for one adsorption.", "zero_point_terms": "They are harmonic, from the vibrations of 15 atoms at and around the reacting bonds, with all the others held. Each is for r²SCAN+rVV10's own states, and needn't suit a method whose value is between others. None is given for a value whose free molecule isn't wholly among those atoms. DFT's are from central differences of 0.03 Å, which soften the turning of an X–H, so that a free H₂'s or HF's reads up to about 200i cm⁻¹. "}, "known_errors": ["This sort of step missed our check against measurements. Against 4 measured apparent activation energies, of silanes with silica's OH and of water with Al–CH₃, with zero-point terms added, r²SCAN+rVV10 was off by 0.27 eV on average (31% of their mean size), and too low in 2. On the same structures the error was 0.26 eV (30%) in HSE06-D3(BJ), 0.28 eV (33%) in rev-vdW-DF2, 0.48 eV (56%) in RPBE. Of 5 differences over 0.3 eV between those cases, r²SCAN+rVV10 had the right sign in 3, and was off by 0.45 eV (55%) on average. One reference was measured in supercritical CO₂, and one is our slope through two measured rates. No barrier of a metal precursor, or on a nitride, was checked. As a rough test of energies, one molecule's ligand exchanges in r²SCAN+rVV10 released this share of a whole cycle's measured heat, which includes the film's condensation: 72% for Al₂O₃. These checks, and any counts of repeated searches, are from calculations in our DFT code, another code. On our DFT code's structures for 81 cases, VASP's barriers and energies differed from that code's by a mean 0.016 eV in r²SCAN+rVV10 (1.4% of their mean size), by 0.009 eV or less in HSE06-D3(BJ) and RPBE (under 1%), and by 0.031 eV in rev-vdW-DF2 (3%). In the 38 quickest of 64 cases that were repeated whole, r²SCAN+rVV10's values differed by a median 0.013 eV (1%). But three of those searches ended with another path or site, and had values up to fourfold, or 1.5 eV, apart.", "In 97 random steps of this kind, searched with one potential, a second search with twice the tries found a path more than 0.1 eV lower, or one with no barrier, in 16, where barriers averaged 0.9 eV. Three slower ones hadn't ended, and neither search can find a mechanism that wasn't among its routes.", "In our DFT code, a finer k-mesh moved barriers and reaction energies by under 0.01 eV on average (under 1%), and by 0.17 eV at most.", "Energies are electronic ones, extrapolated to no smearing, with no zero-point, thermal or entropy terms and no spin–orbit coupling. They hold for this slab and coverage, and the slab's size wasn't varied for this case."], "reacting_bonds": {"site_and_mechanism": "at the grafted Ga, with the molecule's proton passed on by an OH bonded to one Si", "bonds_to_form": ["Ga112–N121", "H123–O105", "H109–C117"], "bonds_to_break": ["N121–H123", "O105–H109", "Ga112–C117"]}, "outcome": "One saddle was found on the path.", "values": [{"quantity": "barrier", "definition": "The energy of the saddle less that of the adsorbed complex. The path itself starts 0.18 eV above the latter, and no barrier between those two was calculated.", "eV": {"r²SCAN+rVV10": 1.26, "CCSD(T) on a cluster": 1.54, "HSE06-D3(BJ)": 1.35, "rev-vdW-DF2": 1.22, "RPBE": 1.37, "ωB97M-V on a cluster": 1.49}, "agreement": "The slab's 3 methods with dispersion span 0.13 eV, or 10% of r²SCAN+rVV10's value.", "zero_point_term_to_add_eV": {"r²SCAN+rVV10": -0.12}}, {"quantity": "saddle's energy from the gas", "definition": "The energy of the saddle less that of the reactants apart. It's negative where the saddle lies below the gas's level.", "eV": {"r²SCAN+rVV10": 0.05, "CCSD(T) on a cluster": 0.34, "HSE06-D3(BJ)": 0.17, "rev-vdW-DF2": 0.11, "RPBE": 0.7, "ωB97M-V on a cluster": 0.34}, "agreement": "The slab's 3 methods with dispersion agree on the sign, and span 0.12 eV. RPBE, without dispersion, has the same sign as r²SCAN+rVV10."}, {"quantity": "reverse barrier", "definition": "The energy of the saddle less that of the path's end.", "eV": {"r²SCAN+rVV10": 0.83, "CCSD(T) on a cluster": 1.07, "HSE06-D3(BJ)": 0.9, "rev-vdW-DF2": 0.83, "RPBE": 0.93, "ωB97M-V on a cluster": 1.03}, "agreement": "The slab's 3 methods with dispersion span 0.07 eV, or 8% of r²SCAN+rVV10's value.", "zero_point_term_to_add_eV": {"r²SCAN+rVV10": -0.01}}, {"quantity": "adsorption energy", "definition": "The energy of the adsorbed complex less that of the reactants apart. It's negative where the gas binds. The value includes a change of the surface's own, in which O104–Ga112 parted. Only places near the reacting sites were searched.", "eV": {"r²SCAN+rVV10": -1.21, "CCSD(T) on a cluster": -1.2, "HSE06-D3(BJ)": -1.18, "rev-vdW-DF2": -1.11, "RPBE": -0.67, "ωB97M-V on a cluster": -1.14}, "agreement": "The slab's 3 methods with dispersion agree on the sign, and span 0.10 eV, or 8% of r²SCAN+rVV10's value. RPBE, without dispersion, has the same sign as r²SCAN+rVV10."}, {"quantity": "reaction energy", "definition": "The energy of the products apart less that of the reactants apart. It's negative where the step releases energy. The surface after was relaxed from this path's end, and may not be in its lowest form.", "eV": {"r²SCAN+rVV10": -0.64, "CCSD(T) on a cluster": -0.58, "HSE06-D3(BJ)": -0.58, "rev-vdW-DF2": -0.59, "RPBE": -0.4, "ωB97M-V on a cluster": -0.55}, "agreement": "The slab's 3 methods with dispersion agree on the sign, and span 0.06 eV, or 9% of r²SCAN+rVV10's value. RPBE, without dispersion, has the same sign as r²SCAN+rVV10."}, {"quantity": "reaction energy to the lowest product found", "definition": "The same equation's energy, to the lowest product of a separate search over sites and conformers, which a learned potential proposed and DFT relaxed. No path to that product was calculated. This case's series take this value. Its route or site, before it relaxed: at the grafted Ga, with the molecule's hydrogen going straight to the Me. In it Ga112 is bonded to O98, N121, C113 and O104; N121 is bonded to H124, N122 and Ga112.", "eV": {"r²SCAN+rVV10": -0.97, "HSE06-D3(BJ)": -0.86, "rev-vdW-DF2": -0.92, "RPBE": -0.52}, "agreement": "The slab's 3 methods with dispersion agree on the sign, and span 0.11 eV, or 11% of r²SCAN+rVV10's value. RPBE, without dispersion, has the same sign as r²SCAN+rVV10."}, {"quantity": "reaction energy before anything leaves", "definition": "The energy of the path's end less that of the reactants apart.", "eV": {"r²SCAN+rVV10": -0.78, "CCSD(T) on a cluster": -0.73, "HSE06-D3(BJ)": -0.74, "rev-vdW-DF2": -0.72, "RPBE": -0.23, "ωB97M-V on a cluster": -0.69}, "agreement": "The slab's 3 methods with dispersion agree on the sign, and span 0.06 eV, or 8% of r²SCAN+rVV10's value. RPBE, without dispersion, has the same sign as r²SCAN+rVV10."}, {"quantity": "desorption energy of what leaves", "definition": "The energy of the products apart less that of the path's end. It includes the surface's relaxation afterwards, and no barrier to it was searched for.", "eV": {"r²SCAN+rVV10": 0.14, "CCSD(T) on a cluster": 0.14, "HSE06-D3(BJ)": 0.16, "rev-vdW-DF2": 0.13, "RPBE": -0.18, "ωB97M-V on a cluster": 0.14}, "agreement": "The slab's 3 methods with dispersion agree on the sign, and span 0.03 eV, or 21% of r²SCAN+rVV10's value. RPBE, without dispersion, has the opposite sign to r²SCAN+rVV10.", "zero_point_term_to_add_eV": {"r²SCAN+rVV10": -0.03}}], "rate_constants": {"about": "log₁₀ of rates in s⁻¹ over one saddle at one site, by harmonic transition-state theory. Each takes its method's energies, and r²SCAN+rVV10's quantum vibrations of the atoms that the zero-point terms cover, with those under 50 cm⁻¹ raised to that. The spread is that of the methods with dispersion. It isn't the whole error, since tunnelling, other paths, anharmonic motion and the other atoms' entropy are left out. None is given where a barrier is too low for the theory, or from a molecule that the method binds by under 3kT. They haven't been checked against measurements, and aren't rates of growth or etching.", "tables": [{"of": "From the adsorbed complex over the saddle. The molecule can desorb instead, so this doesn't rank gases by how readily they react.", "rates": [{"celsius": 100, "log10_per_second": {"r²SCAN+rVV10": -3.7, "CCSD(T) on a cluster": -7.4, "HSE06-D3(BJ)": -4.9, "rev-vdW-DF2": -3.1, "RPBE": -5.2, "ωB97M-V on a cluster": -6.7}, "spread_in_decades": 4.3}, {"celsius": 200, "log10_per_second": {"r²SCAN+rVV10": -0.4, "CCSD(T) on a cluster": -3.4, "HSE06-D3(BJ)": -1.4, "rev-vdW-DF2": 0.0, "RPBE": -1.6, "ωB97M-V on a cluster": -2.9}, "spread_in_decades": 3.4}, {"celsius": 300, "log10_per_second": {"r²SCAN+rVV10": 1.7, "CCSD(T) on a cluster": -0.8, "HSE06-D3(BJ)": 0.9, "rev-vdW-DF2": 2.1, "RPBE": 0.7, "ωB97M-V on a cluster": -0.3}, "spread_in_decades": 2.9}, {"celsius": 400, "log10_per_second": {"r²SCAN+rVV10": 3.1, "CCSD(T) on a cluster": 1.0, "HSE06-D3(BJ)": 2.5, "rev-vdW-DF2": 3.5, "RPBE": 2.3, "ωB97M-V on a cluster": 1.4}, "spread_in_decades": 2.5}]}, {"of": "Backwards from the path's end over the saddle. The molecule can desorb instead, so this doesn't rank gases by how readily they react.", "rates": [{"celsius": 100, "log10_per_second": {"r²SCAN+rVV10": -0.7, "CCSD(T) on a cluster": -3.9, "HSE06-D3(BJ)": -1.7, "rev-vdW-DF2": -0.7, "RPBE": null, "ωB97M-V on a cluster": -3.5}, "spread_in_decades": 3.2}, {"celsius": 200, "log10_per_second": {"r²SCAN+rVV10": null, "CCSD(T) on a cluster": null, "HSE06-D3(BJ)": 0.6, "rev-vdW-DF2": null, "RPBE": null, "ωB97M-V on a cluster": null}}]}]}, "notes": ["HSE06-D3(BJ)'s exact exchange is on VASP's coarser grid (PRECFOCK = Fast). "], "states": {"about": "All of these are r²SCAN+rVV10's, unless a key names another method. An atom's number is its place in the cell, and a bonded neighbour is any atom within about 1.3 times the sum of the covalent radii, which at a saddle can be a mere contact. Energies count from the surface before the step, with any arriving gas far away. An imaginary wavenumber is from DFT's curvature along a direction that the optimiser's model gave, so its size is roughly a lower limit. Stiff vibrations are the harmonic ones above 1300 cm⁻¹, of the atoms around the reacting bonds alone. A slab's gap and edges are those of the whole thin slab at its k-points, surface states and underside included, so they aren't the material's own. Where a molecule has no bound empty level, its LUMO is a state of its box. The dipole is the whole cell's, and is positive where its positive end is on top. Bader's charges are from VASP's smooth valence density, in basins that critic2 found, and in tests lay up to 0.23 e from those of our DFT code (about 6% of Si's, and 10% of H's). ", "in_order": [{"state": "the surface before the step", "is": "a minimum", "lengths_Å": {"H109–C117": 2.67, "O105–H109": 0.97, "Ga112–C117": 1.95}, "stiff_vibrations_per_cm": [1447, 1450, 3025, 3110, 3114, 3651], "bonded_neighbours_Å": {"O105": "H109 0.97, Si82 1.63", "H109": "O105 0.97", "Ga112": "O98 1.88, O104 2.24, C113 1.95, C117 1.95", "C117": "H118 1.09, H120 1.09, H119 1.09, Ga112 1.95"}, "bader_charges_e": {"O105": -1.49, "H109": 0.69, "Ga112": 1.48, "C117": -0.31}, "gap_eV": {"r²SCAN+rVV10": 5.27, "HSE06-D3(BJ)": 6.05}, "band_edges_from_the_vacuum_eV": {"r²SCAN+rVV10": {"highest_filled": -6.75, "lowest_empty": -1.49}, "HSE06-D3(BJ)": {"highest_filled": -7.37, "lowest_empty": -1.32}}, "dipole_e_Å": 0.03}, {"state": "the arriving gas", "is": "a molecule of N₂H₄", "lengths_Å": {"N121–H123": 1.02}, "stiff_vibrations_per_cm": [1319, 1669, 3424, 3526], "bonded_neighbours_Å": {"N121": "H124 1.01, H123 1.02, N122 1.43", "H123": "N121 1.02"}, "bader_charges_e": {"N121": -0.81, "H123": 0.4}, "homo_lumo_gap_eV": {"r²SCAN+rVV10": 5.76, "HSE06-D3(BJ)": 6.31}}, {"state": "the adsorbed complex", "is": "a minimum off the path, the lowest that was found with the gas whole, which may lie at another site", "energy_eV": -1.21, "lengths_Å": {"N121–H123": 1.02, "N121–Ga112": 2.1, "N122–Ga112": 2.99}, "bonded_neighbours_Å": {"Ga112": "O98 1.90, C117 1.96, C113 1.96, N121 2.10", "N121": "H123 1.02, H124 1.02, N122 1.44, Ga112 2.10", "N122": "H126 1.02, H125 1.02, N121 1.44", "H123": "N121 1.02"}, "bader_charges_e": {"Ga112": 1.46, "N121": -0.89, "N122": -0.81, "H123": 0.44, "sum over the atoms from the gas": 0.13}, "gap_eV": {"r²SCAN+rVV10": 5.05, "HSE06-D3(BJ)": 5.77}, "dipole_e_Å": 0.1, "other_bonds_since_the_reactants": "O104–Ga112 parted"}, {"state": "the path's start", "is": "a minimum", "energy_eV": -1.03, "lengths_Å": {"Ga112–N121": 2.12, "H123–O105": 1.92, "H109–C117": 2.34, "N121–H123": 1.03, "O105–H109": 0.97, "Ga112–C117": 1.97}, "other_bonds_since_the_reactants": "O104–Ga112 parted"}, {"state": "the saddle", "is": "a saddle", "energy_eV": 0.05, "lengths_Å": {"Ga112–N121": 2.04, "H123–O105": 1.55, "H109–C117": 1.26, "N121–H123": 1.07, "O105–H109": 1.42, "Ga112–C117": 2.19}, "angles_deg": {"H123–N121–Ga112": 98, "C117–Ga112–N121": 99, "N121–H123–O105": 153, "H109–O105–H123": 84, "O105–H109–C117": 163, "Ga112–C117–H109": 71}, "imaginary_wavenumber_per_cm": 689, "bonded_neighbours_Å": {"O105": "Si82 1.58", "H109": "C117 1.26", "Ga112": "O98 1.81, C113 1.94, C117 2.19, N121 2.04", "C117": "H120 1.09, H118 1.10, H119 1.10, H109 1.26, Ga112 2.19", "N121": "H124 1.02, H123 1.07, N122 1.46, Ga112 2.04", "H123": "N121 1.07"}, "bader_charges_e": {"O105": -1.5, "H109": 0.37, "Ga112": 1.59, "C117": -0.5, "N121": -0.96, "H123": 0.58}, "gap_eV": {"r²SCAN+rVV10": 5.52, "HSE06-D3(BJ)": 6.17}, "dipole_e_Å": 0.89, "other_bonds_since_the_reactants": "O104–Ga112 parted"}, {"state": "the path's end", "is": "a minimum", "energy_eV": -0.78, "lengths_Å": {"Ga112–N121": 1.9, "H123–O105": 1.01, "H109–C117": 1.09, "N121–H123": 1.77, "O105–H109": 3.14, "Ga112–C117": 4.5}, "bonded_neighbours_Å": {"O105": "H123 1.01, Si82 1.64, Ga112 2.25", "H109": "C117 1.09", "Ga112": "O98 1.81, O105 2.25, N121 1.90, C113 1.93", "C117": "H119 1.09, H120 1.09, H109 1.09, H118 1.09", "N121": "H124 1.01, N122 1.45, Ga112 1.90", "H123": "O105 1.01"}, "bader_charges_e": {"O105": -1.5, "H109": -0.03, "Ga112": 1.61, "C117": 0.02, "N121": -0.98, "H123": 0.67}, "gap_eV": {"r²SCAN+rVV10": 4.31, "HSE06-D3(BJ)": 5.11}, "dipole_e_Å": 0.4, "other_bonds_since_the_reactants": "O105–Ga112 formed, and O104–Ga112 parted"}, {"state": "the surface after the step", "is": "a minimum", "lengths_Å": {"Ga112–N121": 1.9, "H123–O105": 1.01, "N121–H123": 1.8}, "stiff_vibrations_per_cm": [1419, 2984, 3536], "bonded_neighbours_Å": {"O105": "H123 1.01, Si82 1.64, Ga112 2.22", "Ga112": "O98 1.82, O105 2.22, N121 1.90, C113 1.93", "N121": "H124 1.01, N122 1.45, Ga112 1.90", "H123": "O105 1.01"}, "bader_charges_e": {"O105": -1.5, "Ga112": 1.61, "N121": -0.97, "H123": 0.67}, "gap_eV": {"r²SCAN+rVV10": 4.25, "HSE06-D3(BJ)": 5.05}, "band_edges_from_the_vacuum_eV": {"r²SCAN+rVV10": {"highest_filled": -5.36, "lowest_empty": -1.11}, "HSE06-D3(BJ)": {"highest_filled": -6.07, "lowest_empty": -1.03}}, "dipole_e_Å": 0.4, "other_bonds_since_the_reactants": "O105–Ga112 formed, and O104–Ga112 parted"}, {"state": "the leaving gas", "is": "a molecule of CH₄", "lengths_Å": {"H109–C117": 1.09}, "bonded_neighbours_Å": {"H109": "C117 1.09", "C117": "H119 1.09, H109 1.09, H118 1.09, H120 1.09"}, "bader_charges_e": {"H109": -0.01, "C117": 0.06}, "homo_lumo_gap_eV": {"r²SCAN+rVV10": 9.67, "HSE06-D3(BJ)": 10.15}}]}, "structures": {"about": "Positions in Å of the reacting groups and the atoms that hold them, with the vacuum along +z. The slab is periodic in its plane, so two bonded atoms may be printed a cell apart. The minima and saddles are r²SCAN+rVV10's.", "the path's start": "Si82 3.43 2.76 12.79; O98 3.20 -1.35 13.85; O105 3.24 2.16 14.30; H109 4.06 1.83 14.70; Ga112 3.60 -1.14 15.66; C113 3.17 -2.80 16.61; C117 4.99 0.18 16.08; H118 5.81 -0.28 16.63; H119 5.44 0.60 15.17; H120 4.60 1.00 16.70; N121 1.90 0.11 15.85; N122 0.63 -0.43 15.36; H123 2.12 0.91 15.24; H124 1.72 0.50 16.77; H125 0.34 -1.14 16.03; H126 0.90 -0.94 14.52", "the saddle": "Si82 3.39 2.72 12.85; O98 3.27 -1.33 13.83; O105 3.23 2.03 14.27; H109 4.26 1.27 14.88; Ga112 3.80 -0.73 15.45; C113 4.34 -2.01 16.81; C117 5.24 0.92 15.59; H118 5.92 0.06 15.52; H119 5.79 1.71 15.06; H120 5.11 1.22 16.63; N121 2.09 0.32 15.79; N122 0.85 -0.28 15.33; H123 2.30 1.16 15.15; H124 1.93 0.68 16.73; H125 0.66 -1.09 15.93; H126 1.09 -0.67 14.42", "the path's end": "Si82 3.41 2.69 12.76; O98 3.17 -1.30 13.86; O105 3.29 1.92 14.20; H109 6.36 2.45 14.59; Ga112 3.49 -0.10 15.18; C113 5.02 -0.07 16.33; C117 6.99 2.72 15.44; H118 7.79 1.98 15.54; H119 7.43 3.70 15.27; H120 6.39 2.73 16.35; N121 1.76 0.52 15.71; N122 0.53 -0.15 15.36; H123 2.38 1.78 14.63; H124 1.65 0.92 16.63; H125 0.29 -0.84 16.08; H126 0.73 -0.69 14.53"}, "run_times": ["search for the lowest product with the learned potential PET-MAD and D3(BJ), 2 runs (125 to 126 atoms): 572 to 633 s each on 16 vCPUs (AMD EPYC, Intel Xeon).", "first guesses at the step's saddles with the learned potential PET-MAD and D3(BJ), 2 runs (125 to 126 atoms): 324 to 479 s each on 16 vCPUs (AMD EPYC, Intel Xeon).", "relaxations with a learned potential, and not DFT, 3 runs (120 to 126 atoms): 46 to 80 s each on one shared H100.", "checks of the proposed structures with the learned potential PET-MAD and D3(BJ), 3 runs (125 to 126 atoms): 81 to 341 s each on 8 vCPUs (AMD EPYC, Intel Xeon).", "search for the step's paths with the learned potential PET-MAD and D3(BJ) (126 atoms): 5,296 s on 16 vCPUs (AMD EPYC).", "searches for saddles and their ends with a learned potential, and not DFT, 3 runs (126 atoms): 35 to 167 s each on one shared H100.", "single points of a molecule or a capped cluster in HSE06-D3(BJ), ωB97M-V, r²SCAN+rVV10, in a triple-zeta basis, in PySCF, 4 runs (5 to 24 atoms): 13 to 221 s each on 8 vCPUs (AMD EPYC, Intel Xeon).", "CCSD(T) of a molecule or a capped cluster in a triple-zeta basis, with MP2 in a quadruple-zeta one, in PySCF, 2 runs (23 to 24 atoms): 1,311 to 1,603 s each on 16 vCPUs (AMD EPYC, Intel Xeon).", "CCSD(T) of a molecule or a capped cluster in a triple-zeta basis, with MP2 in a quadruple-zeta one, in PySCF, 2 runs (5 to 6 atoms): 9 to 12 s each on 8 vCPUs (Intel Xeon).", "single points of a molecule or a capped cluster in HSE06-D3(BJ), ωB97M-V, r²SCAN+rVV10, in a triple-zeta basis, in PySCF, 3 runs (29 atoms): 176 to 217 s each on 16 vCPUs (AMD EPYC, Intel Xeon).", "CCSD(T) of a molecule or a capped cluster in a triple-zeta basis, with MP2 in a quadruple-zeta one, in PySCF, in which at least one calculation stopped for want of memory, 3 runs (29 atoms): 83 to 99 s each on 16 vCPUs (AMD EPYC, Intel Xeon).", "CCSD(T) of a molecule or a capped cluster in a triple-zeta basis, with MP2 in a quadruple-zeta one, in PySCF, 3 runs (29 atoms): 1,767 to 2,170 s each on 32 vCPUs (AMD EPYC, Intel Xeon)."]}